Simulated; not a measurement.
{"formula": "CsC3ON3", "space_group": "P2_1/c", "property": "infrared spectrum", "method": {"name": "r²SCAN, from the harmonic vibrations at Γ and the Born charges", "program": "dft", "known_error": "In our tests of r²SCAN on 200 measured infrared and Raman lines of 41 crystals, half of the frequencies were within 1.6% and nine in ten within 7%, soft ones worst, but no intensity was compared with a measurement."}, "notes": ["By symmetry, the optical modes are 24Ag + 24Bg, seen in Raman spectra alone; and 23Au + 22Bu, seen in infrared spectra alone.", "Only a few kinds of bond are examined in naming a mode's motion, so it may also stretch others.", "The lines are at their harmonic, transverse frequencies. Stability away from Γ wasn't calculated. Intensities are areas, averaged over directions and for a mole of the formula as it's written. A relative one has the largest as 100, and is null where symmetry forbids the line. Brackets give the direction of the field that is absorbed. Only the main shares of the kinetic energy are given.", "The remaining notes are on the crystal's structure and ground state.", "The gap in r²SCAN is typically 20 to 30% too narrow, by our tests."], "caution": "Some of these results are doubtful; see the notes after them.", "values": {"infrared_active_lines": 45, "strongest_line_cm-1": 1225, "its_intensity_km_per_mol": 505, "total_intensity_km_per_mol": 1839, "highest_polar_longitudinal_frequency_cm-1": 2272, "lines": [{"frequency_cm-1": 25, "symmetry": "Au (∥ b)", "relative_intensity": 0, "raman_active": false, "kinetic_energy": "Cs 62%, N 19%"}, {"frequency_cm-1": 27, "symmetry": "Ag", "relative_intensity": null, "raman_active": true, "kinetic_energy": "Cs 59%, N 19%, C 17%"}, {"frequency_cm-1": 33, "symmetry": "Ag", "relative_intensity": null, "raman_active": true, "kinetic_energy": "Cs 49%, N 22%"}, {"frequency_cm-1": 34, "symmetry": "Au (∥ b)", "relative_intensity": 0, "raman_active": false, "kinetic_energy": "Cs 70%"}, {"frequency_cm-1": 36, "symmetry": "Bg", "relative_intensity": null, "raman_active": true, "kinetic_energy": "Cs 64%, N 20%"}, {"frequency_cm-1": 45, "symmetry": "Bg", "relative_intensity": null, "raman_active": true, "kinetic_energy": "Cs 86%"}, {"frequency_cm-1": 50, "symmetry": "Bu (⊥ b)", "relative_intensity": 0, "raman_active": false, "kinetic_energy": "Cs 68%, O 16%"}, {"frequency_cm-1": 51, "symmetry": "Bg", "relative_intensity": null, "raman_active": true, "kinetic_energy": "Cs 67%"}, {"frequency_cm-1": 52, "symmetry": "Ag", "relative_intensity": null, "raman_active": true, "kinetic_energy": "Cs 86%"}, {"frequency_cm-1": 53, "symmetry": "Au (∥ b)", "relative_intensity": 2, "raman_active": false, "kinetic_energy": "N 52%, C 21%, Cs 17%"}, {"frequency_cm-1": 59, "symmetry": "Bg", "relative_intensity": null, "raman_active": true, "kinetic_energy": "N 62%, C 27%", "motion": "turns C₃ON₃ groups"}, {"frequency_cm-1": 64, "symmetry": "Ag", "relative_intensity": null, "raman_active": true, "kinetic_energy": "Cs 46%, N 23%, O 22%"}, {"frequency_cm-1": 69, "symmetry": "Bg", "relative_intensity": null, "raman_active": true, "kinetic_energy": "N 32%, O 24%, Cs 22%", "motion": "shifts C₃ON₃ groups"}, {"frequency_cm-1": 70, "symmetry": "Au (∥ b)", "relative_intensity": 0, "raman_active": false, "kinetic_energy": "N 35%, Cs 25%, O 24%"}, {"frequency_cm-1": 72, "symmetry": "Bu (⊥ b)", "relative_intensity": 4, "raman_active": false, "kinetic_energy": "N 35%, Cs 26%, O 21%"}, {"frequency_cm-1": 76, "symmetry": "Bg", "relative_intensity": null, "raman_active": true, "kinetic_energy": "Cs 37%, N 29%, C 23%"}, {"frequency_cm-1": 78, "symmetry": "Bu (⊥ b)", "relative_intensity": 6, "raman_active": false, "kinetic_energy": "Cs 42%, O 23%, N 22%"}, {"frequency_cm-1": 79, "symmetry": "Ag", "relative_intensity": null, "raman_active": true, "kinetic_energy": "N 56%, C 23%, O 16%", "motion": "turns C₃ON₃ groups"}, {"frequency_cm-1": 79, "symmetry": "Au (∥ b)", "relative_intensity": 0, "raman_active": false, "kinetic_energy": "Cs 28%, N 28%, O 23%"}, {"frequency_cm-1": 79, "symmetry": "Ag", "relative_intensity": null, "raman_active": true, "kinetic_energy": "N 37%, Cs 24%, C 23%", "motion": "shifts C₃ON₃ groups"}, {"frequency_cm-1": 79, "symmetry": "Bu (⊥ b)", "relative_intensity": 0, "raman_active": false, "kinetic_energy": "N 57%, C 23%", "motion": "turns C₃ON₃ groups"}, {"frequency_cm-1": 90, "symmetry": "Au (∥ b)", "relative_intensity": 0, "raman_active": false, "kinetic_energy": "N 51%, C 24%, O 17%", "motion": "turns C₃ON₃ groups"}, {"frequency_cm-1": 91, "symmetry": "Bg", "relative_intensity": null, "raman_active": true, "kinetic_energy": "N 47%, C 28%, O 19%", "motion": "turns C₃ON₃ groups"}, {"frequency_cm-1": 92, "symmetry": "Ag", "relative_intensity": null, "raman_active": true, "kinetic_energy": "N 51%, C 30%, Cs 16%"}, {"frequency_cm-1": 93, "symmetry": "Bu (⊥ b)", "relative_intensity": 3, "raman_active": false, "kinetic_energy": "N 55%, C 28%, Cs 17%"}, {"frequency_cm-1": 93, "symmetry": "Bg", "relative_intensity": null, "raman_active": true, "kinetic_energy": "N 42%, C 32%, O 17%", "motion": "shifts C₃ON₃ groups"}, {"frequency_cm-1": 97, "symmetry": "Au (∥ b)", "relative_intensity": 3, "raman_active": false, "kinetic_energy": "N 41%, C 26%, Cs 25%"}, {"frequency_cm-1": 101, "symmetry": "Ag", "relative_intensity": null, "raman_active": true, "kinetic_energy": "N 52%, O 24%, C 16%", "motion": "turns C₃ON₃ groups"}, {"frequency_cm-1": 107, "symmetry": "Bu (⊥ b)", "relative_intensity": 0, "raman_active": false, "kinetic_energy": "N 54%, C 37%"}, {"frequency_cm-1": 111, "symmetry": "Ag", "relative_intensity": null, "raman_active": true, "kinetic_energy": "N 62%, C 29%", "motion": "turns C₃ON₃ groups"}, {"frequency_cm-1": 117, "symmetry": "Bg", "relative_intensity": null, "raman_active": true, "kinetic_energy": "N 59%, C 18%, O 18%", "motion": "turns C₃ON₃ groups"}, {"frequency_cm-1": 119, "symmetry": "Bu (⊥ b)", "relative_intensity": 1, "raman_active": false, "kinetic_energy": "N 54%, O 17%, Cs 17%", "motion": "turns C₃ON₃ groups"}, {"frequency_cm-1": 126, "symmetry": "Au (∥ b)", "relative_intensity": 0, "raman_active": false, "kinetic_energy": "N 55%, O 22%, C 17%", "motion": "turns C₃ON₃ groups"}, {"frequency_cm-1": 164, "symmetry": "Ag", "relative_intensity": null, "raman_active": true, "kinetic_energy": "N 81%", "motion": "bends C₃ON₃ groups"}, {"frequency_cm-1": 166, "symmetry": "Bu (⊥ b)", "relative_intensity": 2, "raman_active": false, "kinetic_energy": "N 81%", "motion": "bends C₃ON₃ groups"}, {"frequency_cm-1": 174, "symmetry": "Au (∥ b)", "relative_intensity": 0, "raman_active": false, "kinetic_energy": "N 87%", "motion": "bends C₃ON₃ groups"}, {"frequency_cm-1": 175, "symmetry": "Bg", "relative_intensity": null, "raman_active": true, "kinetic_energy": "N 86%", "motion": "bends C₃ON₃ groups"}, {"frequency_cm-1": 195, "symmetry": "Au (∥ b)", "relative_intensity": 6, "raman_active": false, "kinetic_energy": "C 44%, N 41%", "motion": "bends C₃ON₃ groups"}, {"frequency_cm-1": 199, "symmetry": "Ag", "relative_intensity": null, "raman_active": true, "kinetic_energy": "C 40%, N 37%, O 22%", "motion": "bends C₃ON₃ groups"}, {"frequency_cm-1": 200, "symmetry": "Bu (⊥ b)", "relative_intensity": 2, "raman_active": false, "kinetic_energy": "N 42%, C 38%, O 20%", "motion": "bends C₃ON₃ groups"}, {"frequency_cm-1": 208, "symmetry": "Bg", "relative_intensity": null, "raman_active": true, "kinetic_energy": "N 42%, C 36%, O 21%", "motion": "bends C₃ON₃ groups"}, {"frequency_cm-1": 216, "symmetry": "Bu (⊥ b)", "relative_intensity": 2, "raman_active": false, "kinetic_energy": "O 39%, N 39%, C 21%", "motion": "bends C₃ON₃ groups"}, {"frequency_cm-1": 217, "symmetry": "Au (∥ b)", "relative_intensity": 0, "raman_active": false, "kinetic_energy": "N 46%, O 35%, C 19%", "motion": "bends C₃ON₃ groups"}, {"frequency_cm-1": 219, "symmetry": "Ag", "relative_intensity": null, "raman_active": true, "kinetic_energy": "N 42%, O 37%, C 20%", "motion": "bends C₃ON₃ groups"}, {"frequency_cm-1": 220, "symmetry": "Bg", "relative_intensity": null, "raman_active": true, "kinetic_energy": "N 46%, O 35%, C 19%", "motion": "bends C₃ON₃ groups"}, {"frequency_cm-1": 307, "symmetry": "Ag", "relative_intensity": null, "raman_active": true, "kinetic_energy": "N 61%, C 25%", "motion": "bends C₃ON₃ groups"}, {"frequency_cm-1": 310, "symmetry": "Bu (⊥ b)", "relative_intensity": 0, "raman_active": false, "kinetic_energy": "N 61%, C 24%", "motion": "bends C₃ON₃ groups"}, {"frequency_cm-1": 312, "symmetry": "Au (∥ b)", "relative_intensity": 2, "raman_active": false, "kinetic_energy": "N 61%, C 22%, O 17%", "motion": "bends C₃ON₃ groups"}, {"frequency_cm-1": 312, "symmetry": "Bg", "relative_intensity": null, "raman_active": true, "kinetic_energy": "N 62%, C 24%", "motion": "bends C₃ON₃ groups"}, {"frequency_cm-1": 409, "symmetry": "Bu (⊥ b)", "relative_intensity": 0, "raman_active": false, "kinetic_energy": "C 63%, O 24%", "motion": "bends C₃ON₃ groups"}, {"frequency_cm-1": 409, "symmetry": "Ag", "relative_intensity": null, "raman_active": true, "kinetic_energy": "C 63%, O 24%", "motion": "bends C₃ON₃ groups"}, {"frequency_cm-1": 410, "symmetry": "Au (∥ b)", "relative_intensity": 0, "raman_active": false, "kinetic_energy": "C 64%, O 24%", "motion": "bends C₃ON₃ groups"}, {"frequency_cm-1": 410, "symmetry": "Bg", "relative_intensity": null, "raman_active": true, "kinetic_energy": "C 64%, O 24%", "motion": "bends C₃ON₃ groups"}, {"frequency_cm-1": 521, "symmetry": "Au (∥ b)", "relative_intensity": 0, "raman_active": false, "kinetic_energy": "C 76%, N 21%", "motion": "bends C₃ON₃ groups"}, {"frequency_cm-1": 522, "symmetry": "Bu (⊥ b)", "relative_intensity": 0, "raman_active": false, "kinetic_energy": "C 75%, N 21%", "motion": "bends C₃ON₃ groups"}, {"frequency_cm-1": 522, "symmetry": "Bg", "relative_intensity": null, "raman_active": true, "kinetic_energy": "C 76%, N 21%", "motion": "bends C₃ON₃ groups"}, {"frequency_cm-1": 523, "symmetry": "Ag", "relative_intensity": null, "raman_active": true, "kinetic_energy": "C 75%, N 21%", "motion": "bends C₃ON₃ groups"}, {"frequency_cm-1": 587, "symmetry": "Ag", "relative_intensity": null, "raman_active": true, "kinetic_energy": "C 75%, N 17%", "motion": "bends C₃ON₃ groups"}, {"frequency_cm-1": 587, "symmetry": "Bu (⊥ b)", "relative_intensity": 0, "raman_active": false, "kinetic_energy": "C 75%, N 17%", "motion": "bends C₃ON₃ groups"}, {"frequency_cm-1": 588, "symmetry": "Bg", "relative_intensity": null, "raman_active": true, "kinetic_energy": "C 75%, N 17%", "motion": "bends C₃ON₃ groups"}, {"frequency_cm-1": 588, "symmetry": "Au (∥ b)", "relative_intensity": 0, "raman_active": false, "kinetic_energy": "C 75%, N 17%", "motion": "bends C₃ON₃ groups"}, {"frequency_cm-1": 610, "symmetry": "Au (∥ b)", "relative_intensity": 1, "raman_active": false, "kinetic_energy": "C 86%", "motion": "bends C₃ON₃ groups"}, {"frequency_cm-1": 611, "symmetry": "Bu (⊥ b)", "relative_intensity": 0, "raman_active": false, "kinetic_energy": "C 84%", "motion": "bends C₃ON₃ groups"}, {"frequency_cm-1": 612, "symmetry": "Ag", "relative_intensity": null, "raman_active": true, "kinetic_energy": "C 84%", "motion": "bends C₃ON₃ groups"}, {"frequency_cm-1": 612, "symmetry": "Bg", "relative_intensity": null, "raman_active": true, "kinetic_energy": "C 84%", "motion": "bends C₃ON₃ groups"}, {"frequency_cm-1": 618, "symmetry": "Au (∥ b)", "relative_intensity": 0, "raman_active": false, "kinetic_energy": "N 44%, C 37%, O 19%", "motion": "bends C₃ON₃ groups"}, {"frequency_cm-1": 618, "symmetry": "Bu (⊥ b)", "relative_intensity": 2, "raman_active": false, "kinetic_energy": "N 43%, C 38%, O 18%", "motion": "bends C₃ON₃ groups"}, {"frequency_cm-1": 618, "symmetry": "Ag", "relative_intensity": null, "raman_active": true, "kinetic_energy": "N 44%, C 38%, O 18%", "motion": "bends C₃ON₃ groups"}, {"frequency_cm-1": 618, "symmetry": "Bg", "relative_intensity": null, "raman_active": true, "kinetic_energy": "N 44%, C 38%, O 18%", "motion": "bends C₃ON₃ groups"}, {"frequency_cm-1": 816, "symmetry": "Ag", "relative_intensity": null, "raman_active": true, "kinetic_energy": "N 69%, C 25%", "motion": "stretches C–C"}, {"frequency_cm-1": 816, "symmetry": "Bu (⊥ b)", "relative_intensity": 6, "raman_active": false, "kinetic_energy": "N 69%, C 26%", "motion": "stretches C–C"}, {"frequency_cm-1": 817, "symmetry": "Bg", "relative_intensity": null, "raman_active": true, "kinetic_energy": "N 69%, C 26%", "motion": "stretches C–C"}, {"frequency_cm-1": 817, "symmetry": "Au (∥ b)", "relative_intensity": 0, "raman_active": false, "kinetic_energy": "N 69%, C 26%", "motion": "stretches C–C"}, {"frequency_cm-1": 1225, "symmetry": "Ag", "relative_intensity": null, "raman_active": true, "kinetic_energy": "C 66%, N 33%", "motion": "stretches C–N"}, {"frequency_cm-1": 1225, "symmetry": "Bu (⊥ b)", "relative_intensity": 100, "raman_active": false, "kinetic_energy": "C 66%, N 33%", "motion": "stretches C–N"}, {"frequency_cm-1": 1227, "symmetry": "Au (∥ b)", "relative_intensity": 9, "raman_active": false, "kinetic_energy": "C 67%, N 33%", "motion": "stretches C–N"}, {"frequency_cm-1": 1230, "symmetry": "Bg", "relative_intensity": null, "raman_active": true, "kinetic_energy": "C 67%, N 32%", "motion": "stretches C–N"}, {"frequency_cm-1": 1292, "symmetry": "Au (∥ b)", "relative_intensity": 0, "raman_active": false, "kinetic_energy": "C 76%, N 17%", "motion": "stretches C–C antisymmetrically"}, {"frequency_cm-1": 1292, "symmetry": "Ag", "relative_intensity": null, "raman_active": true, "kinetic_energy": "C 76%, N 17%", "motion": "stretches C–C antisymmetrically"}, {"frequency_cm-1": 1292, "symmetry": "Bg", "relative_intensity": null, "raman_active": true, "kinetic_energy": "C 76%, N 17%", "motion": "stretches C–C antisymmetrically"}, {"frequency_cm-1": 1293, "symmetry": "Bu (⊥ b)", "relative_intensity": 10, "raman_active": false, "kinetic_energy": "C 76%, N 17%", "motion": "stretches C–C antisymmetrically"}, {"frequency_cm-1": 1369, "symmetry": "Ag", "relative_intensity": null, "raman_active": true, "kinetic_energy": "N 50%, O 38%", "motion": "stretches N–O"}, {"frequency_cm-1": 1370, "symmetry": "Bu (⊥ b)", "relative_intensity": 83, "raman_active": false, "kinetic_energy": "N 51%, O 38%", "motion": "stretches N–O"}, {"frequency_cm-1": 1372, "symmetry": "Au (∥ b)", "relative_intensity": 8, "raman_active": false, "kinetic_energy": "N 51%, O 38%", "motion": "stretches N–O"}, {"frequency_cm-1": 1374, "symmetry": "Bg", "relative_intensity": null, "raman_active": true, "kinetic_energy": "N 51%, O 39%", "motion": "stretches N–O"}, {"frequency_cm-1": 2243, "symmetry": "Au (∥ b)", "relative_intensity": 0, "raman_active": false, "kinetic_energy": "C 64%, N 36%", "motion": "stretches C–N"}, {"frequency_cm-1": 2244, "symmetry": "Bg", "relative_intensity": null, "raman_active": true, "kinetic_energy": "C 64%, N 36%", "motion": "stretches C–N"}, {"frequency_cm-1": 2246, "symmetry": "Bu (⊥ b)", "relative_intensity": 74, "raman_active": false, "kinetic_energy": "C 64%, N 36%", "motion": "stretches C–N"}, {"frequency_cm-1": 2248, "symmetry": "Ag", "relative_intensity": null, "raman_active": true, "kinetic_energy": "C 64%, N 36%", "motion": "stretches C–N"}, {"frequency_cm-1": 2266, "symmetry": "Ag", "relative_intensity": null, "raman_active": true, "kinetic_energy": "C 62%, N 38%", "motion": "stretches C–N"}, {"frequency_cm-1": 2268, "symmetry": "Bu (⊥ b)", "relative_intensity": 27, "raman_active": false, "kinetic_energy": "C 62%, N 38%", "motion": "stretches C–N"}, {"frequency_cm-1": 2268, "symmetry": "Bg", "relative_intensity": null, "raman_active": true, "kinetic_energy": "C 62%, N 37%", "motion": "stretches C–N"}, {"frequency_cm-1": 2269, "symmetry": "Au (∥ b)", "relative_intensity": 4, "raman_active": false, "kinetic_energy": "C 62%, N 38%", "motion": "stretches C–N"}]}, "structure": {"cell": {"a": 7.933, "b": 12.734, "c": 5.672, "beta": 94.73}, "sites": [["Cs", "4e", 0.21, 0.1092, 0.3691], ["C", "4e", 0.1449, 0.6457, 0.5937], ["C", "4e", 0.285, 0.6312, 0.461], ["C", "4e", 0.4505, 0.6527, 0.5579], ["O", "4e", 0.3777, 0.5845, 0.1157], ["N", "4e", 0.0259, 0.6557, 0.6978], ["N", "4e", 0.2531, 0.5952, 0.236], ["N", "4e", 0.4087, 0.1668, 0.8781]], "relaxed_in": "r²SCAN", "starting_structure": "a measured one from the Crystallography Open Database"}, "ground_state": {"method": "r²SCAN", "program": "dft", "energy_above_hull_meV_per_atom": 528, "magnetic_order": "none"}, "notes_on_the_results": {"notes": ["The second strongest line, at 1370 cm⁻¹, is 83% as strong as the strongest, so a small error could make them change places.", "The Born charges, as means over directions and each element's atoms, are 1.40 for Cs, 0.19 for C, −1.03 for O and −0.32 for N. A line's dipole needn't follow from the mean Born charges, since their principal values run from −1.35 to 1.66 for C, from −2.44 to −0.23 for O and from −1.38 to 2.69 for N."]}, "run_times": {"this_property": ["r²SCAN DFPT Γ-point phonons, permittivity and Born charges with their ground state (32 atoms, 36 k-points, further k-points of its own for the field's response): 48 s on 16 vCPUs (AMD EPYC)."]}}